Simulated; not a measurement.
{"formula": "Sb2TeSe2", "space_group": "R3m", "property": "point defect", "of": {"defect": "F on Se's site", "site": ["Se", "3a", 0, 0, 0.8258]}, "method": {"name": "r²SCAN+rVV10 supercell at one k-point, searched from several starting structures in PBEsol, corrected for its size, and set against HSE06's band edges", "program": "VASP 6.6.1, with our DFT code for the band edges and the permittivity, and pydefect 0.10.1 for the correction", "known_error": "Twenty donors' levels were 0.15 eV from measured ones on average, but the seven deeper than 0.1 eV were 0.4 off and the worst 1.4; formation energies were 0.5 eV off for Schottky and Frenkel pairs, nearly all in halides, and a like calculation of neutral oxygen vacancies was 0.8 eV off."}, "notes": ["F₂ is taken as no richer than at 1000 K and 1 bar, and all else is at 0 K.", "Only the nearest neighbours are listed, so longer bonds may be left out.", "The remaining notes are on the crystal's structure and ground state.", "The ground state's two gaps alone don't show whether spin–orbit coupling has inverted the bands.", "Without spin–orbit coupling, a narrow gap in r²SCAN+rVV10 of a compound of Sb, Te, Hg or Tl can be too wide as well as too narrow.", "With spin–orbit coupling a gap in r²SCAN+rVV10 is usually too narrow, unless the bands are inverted, so it needn't be nearer the real one than the gap without."], "caution": "Some of these results are doubtful; see the notes after them.", "structure": {"cell": {"a": 4.116, "c": 29.679}, "sites": [["Sb", "3a", 0, 0, 0], ["Sb", "3a", 0, 0, 0.2097], ["Te", "3a", 0, 0, 0.3928], ["Se", "3a", 0, 0, 0.6041], ["Se", "3a", 0, 0, 0.8258]], "relaxed_in": "r²SCAN+rVV10", "starting_structure": "a calculated one from the Materials Project"}, "values": {"host_band_gap_eV": 0.64, "stable_charges": [1, -1], "transition_levels": [{"charges": "+1/-1", "above_valence_band_eV": 0.52, "below_conduction_band_eV": 0.12}], "formation_energy_with_fermi_level_at_valence_band_top_eV": {"+1": 0.68, "-1": 1.72}, "formation_energy_with_fermi_level_in_mid_gap_eV": 1.0, "growth_for_these_energies": {"favours_the_defect": "most", "chemical_potentials_from_elements_at_0_K_eV": {"F": -3.35, "Se": -0.48}, "in_equilibrium_with": ["the phases into which the crystal would decompose, in its place", "elemental Sb", "solid Sb₂Te₂Se from the Materials Project", "solid SbF₃ from the Materials Project"]}}, "ground_state": {"method": "r²SCAN+rVV10", "program": "our DFT code", "energy_above_hull_meV_per_atom": 9, "magnetic_order": "none"}, "notes_on_the_results": {"notes": ["Charges from +1 to −1 were calculated, in a supercell of 50 atoms whose images lie 10.9 Å apart. There, at one mean-value k-point, away from Γ, VASP relaxed ten defect structures with PBEsol, and then, with r²SCAN+rVV10, the best at each charge that the defect held. A relaxation stops, often at its first step in the second functional, once it is predicted to gain under 4 meV more in the first or 8 meV in the second, and that gain is counted. One that runs out of steps may have up to 50 meV left. The size correction (after Kumagai and Oba) uses a static permittivity of 21 to 189 by axis. Of two sites it is on the one that is lowest at a charge of +1, by 0.22 eV in PBEsol. Its other charges were started only there, and on another site its levels may differ.", "Aligned by the mean electrostatic potential, HSE06's valence-band top lies 0.07 eV below r²SCAN+rVV10's, and its conduction-band bottom 0.03 eV above r²SCAN+rVV10's, whose gap is 0.54 eV with the supercell's settings. These values leave out spin–orbit coupling, which narrows the ground state's gap by 0.33 eV. Unless it is said below, a deep level stays put while those edges move, so its depth changes by that edge's shift.", "The level (+1/−1) takes more than one electron at once (negative U), and there the charge 0 lies 0.12 eV higher by a hydrogen-like estimate.", "At a charge of +1, it has 3 Sb at 2.45 to 2.59 Å, where Se had 3 Sb at 2.81 Å, and lies 0.8 Å off the site. At a charge of −1, it has 1 Sb at 2.00 Å, where Se had 3 Sb at 2.81 Å, and lies 1.2 Å off the site, and one Sb atom has moved 0.8 Å towards the defect's site.", "These energies put the crystal 9 meV per atom above its competing phases of other formulas, which is within the functional's error, so it is taken as level with them, which narrows the chemical potentials' range or fixes them.", "At a charge of −1 each of the search's usual starting structures that settled in PBEsol left the extra electrons in its conduction band, which lies too low, or just below it, in an orbital that reaches far from the defect. In the perfect supercell, the best of nine other k-points puts the lowest empty level 0.53 eV higher than the usual one does. So four distorted starting structures were relaxed again at that k-point, whose total energies can't be set against the usual one's. The lowest structure that kept those electrons localised was relaxed in r²SCAN+rVV10 at the usual k-point, and kept them there too. Their orbital's largest share, 11%, is on one Sb. In that structure two Sb have closed up from 4.12 to 3.07 Å apart, and have 11% and 9% of the orbital.", "The remaining notes are on the crystal's structure and ground state.", "Learned potentials relaxed some other structures of this formula and put them higher, and DFT didn't calculate them, so one may still be lower."]}, "run_times": {"this_property": ["Our DFT code, r²SCAN single point, 2 runs (5 atoms): 7 s (100 k-points) and 10 s (338 k-points) on 4 vCPUs (AMD EPYC).", "Our DFT code, r²SCAN single point with band energies, 4 runs (5 atoms): from 7 s (144 k-points, bands at 4 k-points) to 17 s (200 k-points, bands at 104 k-points) on 4 vCPUs (AMD EPYC), summing to 45 s.", "Our DFT code, HSE06 single point with band energies (5 atoms, 121 k-points, bands at 8 k-points): 1.9 min on 16 vCPUs (AMD EPYC).", "Our DFT code, r²SCAN DFPT Γ-point phonons, permittivity and Born charges with their ground state (5 atoms, 338 k-points, 3,267-point k-mesh for the density and further k-points of its own for the field's response): 74 s on 16 vCPUs (AMD EPYC).", "pydefect, finite-size charge corrections, 10 runs: 3 to 4 s each on 4 vCPUs, summing to 36 s.", "Its runs, timed or not, include those on the perfect crystal, and any on an element, but not those behind its hull of competing phases."]}}